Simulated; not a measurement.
{"formula": "GdFeO3", "space_group": "Pnma", "property": "the optical frequencies, with the atoms that move in each", "method": {"name": "lattice dynamics at Γ, starting from the crystal as relaxed in HSEsol", "program": "our DFT code", "run_in": "HSEsol", "as_run": ["Our DFT code calculated the vibrations at Γ by perturbation theory in HSEsol, for the relaxed crystal, in its magnetic order and averaged over that order's domains. The force constants come from a coarser k-mesh than usual, on which soft polar vibrations come out too soft."], "in_general": "The harmonic frequencies at the zone centre of the primitive cell are calculated in the ground state's own method and magnetic order, for a metal or an insulator. They leave out the longitudinal shift, anharmonicity and the rest of the zone, so they can't show that a crystal is stable. Against 15 or more crystals' measurements, r²SCAN's and HSE06's highest frequency was typically 2 or 3% off, more if soft. Our DFT code gives the force constants, or VASP the forces on displaced atoms, from which our own scripts take them. The scripts impose the crystal's symmetry and the acoustic sum rule, and find the modes."}, "notes": ["Our DFT code calculated the vibrations at Γ by perturbation theory in HSEsol, for the relaxed crystal, in its magnetic order and averaged over that order's domains. The force constants come from a coarser k-mesh than usual, on which soft polar vibrations come out too soft."], "structure": {"cell": {"a": 5.564, "b": 7.597, "c": 5.295}, "sites": [["Gd", "4c", 0.0641, 0.25, 0.4832], ["Fe", "4a", 0, 0, 0], ["O", "4c", 0.4665, 0.25, 0.6021], ["O", "8d", 0.1991, 0.5532, 0.6973]], "relaxed_in": "HSEsol", "starting_structure": "a measured one from the Crystallography Open Database"}, "values": {"lowest_optical_vibration_at_Γ_in_cm⁻¹": 86, "highest_vibration_at_Γ_without_the_longitudinal_shift_in_cm⁻¹": 682}, "notes_on_the_results": {"notes": ["Optical vibrations at Γ in cm⁻¹, each with the element that has the largest share of its kinetic energy: 86 (85% Gd), 103 (81% Gd), 111 (98% Gd), 113 (97% Gd), 113 (80% Gd), 131 (97% Gd), 140 (90% Gd), 152 (88% Gd), 162 (98% Gd), 163 (44% Fe), 167 (61% Fe), 169 (62% Fe), 177 (36% Gd), 194 (55% Fe), 203 (94% Fe), 243 (53% O), 247 (94% O), 248 (63% O), 252 (62% Fe), 254 (90% O), 271 (68% Fe), 287 (61% Fe), 294 (98% O), 298 (64% O), 310 (62% Fe), 310 (85% Fe), 313 (78% Fe), 326 (97% O), 330 (76% O), 336 (100% O), 343 (55% O), 345 (84% O), 353 (82% O), 355 (66% Fe), 358 (99% O), 360 (96% O), 393 (81% O), 404 (98% O), 423 (100% O), 426 (85% O), 431 (100% O), 433 (100% O), 467 (100% O), 482 (99% O), 487 (100% O), 497 (98% O), 501 (95% O), 503 (98% O), 529 (97% O), 529 (98% O), 541 (100% O), 544 (97% O), 545 (83% O), 557 (98% O), 629 (98% O), 651 (100% O), 682 (100% O). In a polar crystal these are the transverse frequencies.", "Each element's frequency in cm⁻¹, if one of its atoms moved in every primitive cell, all in step, with the other atoms held, as a root mean square over sites and directions: Gd 149, Fe 272 and O 432. The root mean square of all the frequencies at Γ, with the three acoustic ones as zero, is 362 cm⁻¹."]}, "run_times": {"this_calculation": ["Our DFT code, HSEsol DFPT Γ-point phonons with their ground state (20 atoms, 24 k-points, spin-polarised): 64 min on 32 vCPUs (AMD EPYC)."]}}